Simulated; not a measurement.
{"material": "Au₅Sn on CdS(0001)", "family": "metallic compounds on III–V and II–VI semiconductors", "design": {"semiconductor": "CdS", "face": "(0001)", "contact": "Au5Sn"}, "name": "Au₅Sn on CdS(0001)", "semiconductor": "CdS", "semiconductor_face": "(0001)", "contact": "Au5Sn", "contact_structure": "relaxed from COD 1510571", "contact_space_group": "R32", "spin": "none, so any magnetic order is left out", "terminating_element": null, "segregated_element": null, "method": "Periodic cells of alternating semiconductor and contact, each with two interfaces and its own orientation of the contact, which takes the strain. The learned potential PET-MAD chose each cell's endings and arrangement. Our DFT code then relaxed all but the semiconductor's middle in r²SCAN (PAW, 480 eV). A barrier joins r²SCAN's Fermi level to the bulk's HSE06 band edges through the electrostatic potential in that middle, with spin–orbit coupling in the valence edge. It is the named face's, and the interface energy is the mean of that face's and the opposite one's. The interface energy is against the bulk semiconductor and the strained contact, whose strain energy is the learned potential's, at the chemical potentials given, which are in the middle of any range that is left free, and against the pure element for any added atoms. That with no reservoir has each cell at the potentials that favour it least, of those that the two crystals allow. A relaxation has settled once its forces are under 0.12 eV/Å and the next step promises under 0.03 eV, or once they are under 0.35 eV/Å and two steps have gained under 0.03 eV.", "check_against_measurements": {"summary": "This method failed its comparison with measurements on such contacts. Against 47 published barriers of cleanly laid contacts on III–V crystals, nearly all pure metals and two on an antimony-covered face, it was 0.30 eV off (root mean square), and 0.19 eV too low on average. The difference between two contacts on one crystal was 0.22 eV off, which is worse than the 0.17 eV of predicting none, though the difference between two semiconductors under one metal did beat that. These compounds, the ordered alloys and interface energies are unchecked. So these values are this method's, and aren't known to be a real contact's.", "properties": {}}, "notes": ["on this polar face the barrier is rough, as the potential's slope in the semiconductor's middle is followed in a straight line to the face", "every interface is clean and at 0 K; the search lets the outer 3 to 4 Å of each crystal mix, which for a reactive metal can take up most or all of the contact, as that may be only 11 Å thick", "the search is short and can miss the lowest arrangement, and the barriers have no image lowering or band bending", "the k-mesh is shifted to leave out the zone's centre, so states at a band's very edge aren't sampled; a negative barrier means that the Fermi level lies in the band, and its size is rough", "VASP supplied the band edges' small steps from the k-mesh to the true extrema, and the spin–orbit shift", "the search could add or remove outer atoms, so the element that meets the contact needn't be the one that usually ends this face", "the comparison with measurements above has no II–VI crystal; in a separate one, electron barriers on ZnS, ZnTe and CdTe were nearly 0.4 eV too low"], "caution": "Some of these results are doubtful; see the notes after them.", "electron_barrier_eV": 0.6, "hole_barrier_eV": 1.57, "hse06_band_gap_eV": 2.16, "interface_energy_J_per_m2": 0.17, "interface_energy_with_no_reservoir_J_per_m2": 0.18, "values_are": "means over the cells", "cells_without_a_result": 0, "barrier_standard_error_eV": 0.11, "barrier_standard_error_is": "from these cells' scatter", "chemical_potentials_against_the_elements_eV": {"Cd": -0.81, "S": -0.81, "Au": -0.02, "Sn": -0.09}, "cells": [{"contact_face": "(0001)", "contact_strains_percent": [-6.0, -6.0], "area_angstrom2": 60.2, "formula": "Au51Cd32S32Sn12", "electron_barrier_eV": 0.38, "hole_barrier_eV": 1.79, "interface_energy_J_per_m2": -0.1, "rough_electron_barrier_at_the_opposite_face_eV": 0.42, "k_mesh": [4, 4, 1], "largest_force_eV_per_angstrom": 0.054, "relaxation_settled": true, "thickest_mixed_layer_angstrom": 0.0, "contact_atoms": 63, "contact_atoms_over_3.6_angstrom_from_the_semiconductors": 51, "structure_from_the_learned_potential": {"lattice_angstrom": [[8.341, 0.0, 0.0], [-4.17, 7.223, 0.0], [2.936, 0.097, 47.884]], "species": ["Au", "Au", "Au", "Au", "Au", "Au", "Au", "Au", "Au", "Au", "Au", "Au", "Au", "Sn", "Au", "Sn", "Au", "Sn", "S", "S", "S", "S", "Cd", "Cd", "Cd", "Cd", "S", "S", "S", "S", "Cd", "Cd", "Cd", "Cd", "S", "S", "S", "S", "Cd", "Cd", "Cd", "Cd", "S", "S", "S", "S", "Cd", "Cd", "Cd", "Cd", "S", "S", "S", "S", "Cd", "Cd", "Cd", "Cd", "S", "S", "S", "S", "Cd", "Cd", "Cd", "Cd", "S", "S", "S", "S", "Cd", "Cd", "Cd", "Cd", "S", "S", "S", "S", "Cd", "Cd", "Cd", "Cd", "Au", "Au", "Au", "Au", "Au", "Au", "Sn", "Sn", "Sn", "Au", "Au", "Au", "Au", "Au", "Au", "Au", "Au", "Au", "Sn", "Sn", "Sn", "Au", "Au", "Au", "Au", "Au", "Au", "Au", "Au", "Au", "Au", "Au", "Au", "Au", "Au", "Au", "Sn", "Sn", "Sn", "Au", "Au", "Au", "Au", "Au", "Au"], "cartesian_positions_angstrom": [[6.815, 2.962, -18.216], [2.624, 5.374, -18.195], [2.652, 0.542, -18.226], [8.207, 0.56, -18.314], [5.433, 5.367, -18.212], [1.249, 2.969, -18.222], [4.031, 2.961, -18.256], [5.415, 0.549, -18.202], [-0.146, 5.384, -17.97], [2.699, 3.642, -15.674], [6.837, 1.262, -15.72], [1.409, 1.21, -15.636], [5.566, 3.7, -15.536], [4.141, 6.071, -15.658], [1.394, 6.064, -14.957], [-0.027, 3.534, -14.754], [-1.396, 6.07, -14.806], [4.136, 1.361, -14.713], [-0.015, 2.576, -12.329], [4.148, 2.207, -12.252], [2.093, 6.038, -12.28], [-2.129, 6.038, -12.233], [8.31, 0.073, -11.509], [2.156, 3.662, -11.455], [6.149, 3.643, -11.456], [-0.003, 7.017, -11.253], [-0.008, 0.056, -8.932], [2.098, 3.612, -8.903], [6.226, 3.609, -8.902], [-0.006, 7.191, -8.754], [-2.15, 6.015, -8.054], [2.135, 6.016, -8.051], [-0.008, 2.445, -8.051], [4.162, 2.402, -8.042], [2.085, 6.019, -5.5], [4.17, 2.408, -5.5], [-2.085, 6.019, -5.5], [0.0, 2.408, -5.5], [0.0, 0.0, -4.666], [-2.085, 3.612, -4.666], [4.17, 0.0, -4.666], [2.085, 3.612, -4.666], [0.0, 0.0, -2.112], [-2.085, 3.612, -2.112], [4.17, 0.0, -2.112], [2.085, 3.612, -2.112], [2.085, 6.019, -1.277], [4.17, 2.408, -1.277], [-2.085, 6.019, -1.277], [0.0, 2.408, -1.277], [2.085, 6.019, 1.277], [4.17, 2.408, 1.277], [-2.085, 6.019, 1.277], [0.0, 2.408, 1.277], [0.0, 0.0, 2.112], [-2.085, 3.612, 2.112], [4.17, 0.0, 2.112], [2.085, 3.612, 2.112], [0.0, 0.0, 4.666], [-2.085, 3.612, 4.666], [4.17, 0.0, 4.666], [2.085, 3.612, 4.666], [2.085, 6.019, 5.5], [4.17, 2.408, 5.5], [-2.085, 6.019, 5.5], [0.0, 2.408, 5.5], [-0.033, 2.422, 8.055], [2.102, 6.01, 8.064], [-2.054, 6.034, 8.064], [4.179, 2.371, 8.068], [0.02, 0.009, 8.826], [2.085, 3.586, 8.81], [6.226, 3.634, 8.872], [0.033, 7.199, 8.935], [0.044, 0.052, 11.393], [2.034, 3.537, 11.373], [6.153, 3.693, 11.442], [0.094, 7.162, 11.513], [4.131, 2.377, 12.264], [2.227, 5.922, 12.283], [-0.128, 2.454, 12.277], [-2.069, 6.085, 12.382], [4.08, 6.487, 14.593], [2.718, 4.03, 14.579], [-0.081, 4.093, 14.695], [6.856, 1.674, 14.787], [4.071, 1.621, 15.0], [-1.505, 6.441, 15.134], [5.427, 4.054, 15.422], [1.352, 6.435, 15.465], [1.274, 1.67, 15.468], [2.169, 4.963, 17.801], [6.335, 2.552, 17.844], [2.169, 0.145, 17.981], [7.718, 0.161, 17.846], [-0.621, 4.978, 17.864], [4.941, 4.968, 18.034], [0.764, 2.568, 18.039], [4.943, 0.166, 18.086], [3.541, 2.578, 17.962], [4.177, 1.513, 20.509], [-0.018, 3.949, 20.438], [4.16, 6.346, 20.435], [-1.398, 6.353, 21.32], [6.941, 1.53, 21.307], [2.779, 3.92, 21.252], [5.566, 3.939, 21.038], [1.398, 6.32, 21.054], [1.375, 1.519, 20.994], [-1.402, 3.158, 23.833], [2.76, 5.565, 23.801], [2.768, 0.75, 23.833], [4.141, 3.153, 23.829], [-0.03, 5.556, 23.858], [-0.028, 0.74, 23.831], [-2.813, 5.573, 23.853], [5.531, 0.76, 23.87], [1.361, 3.162, 23.803], [5.543, 3.914, 26.278], [1.428, 6.307, 26.29], [1.386, 1.521, 26.267], [4.148, 1.527, 26.935], [-0.0, 3.888, 26.936], [4.222, 6.331, 27.015], [-1.344, 6.309, 27.04], [6.933, 1.481, 27.108], [2.782, 3.96, 27.231]]}, "structure_relaxed_in_r2scan": {"lattice_angstrom": [[8.341, 0.0, 0.0], [-4.17, 7.223, 0.0], [2.794, 0.137, 48.011]], "species": ["Au", "Au", "Au", "Au", "Au", "Au", "Au", "Au", "Au", "Au", "Au", "Au", "Au", "Sn", "Au", "Sn", "Au", "Sn", "S", "S", "S", "S", "Cd", "Cd", "Cd", "Cd", "S", "S", "S", "S", "Cd", "Cd", "Cd", "Cd", "S", "S", "S", "S", "Cd", "Cd", "Cd", "Cd", "S", "S", "S", "S", "Cd", "Cd", "Cd", "Cd", "S", "S", "S", "S", "Cd", "Cd", "Cd", "Cd", "S", "S", "S", "S", "Cd", "Cd", "Cd", "Cd", "S", "S", "S", "S", "Cd", "Cd", "Cd", "Cd", "S", "S", "S", "S", "Cd", "Cd", "Cd", "Cd", "Au", "Au", "Au", "Au", "Au", "Au", "Sn", "Sn", "Sn", "Au", "Au", "Au", "Au", "Au", "Au", "Au", "Au", "Au", "Sn", "Sn", "Sn", "Au", "Au", "Au", "Au", "Au", "Au", "Au", "Au", "Au", "Au", "Au", "Au", "Au", "Au", "Au", "Sn", "Sn", "Sn", "Au", "Au", "Au", "Au", "Au", "Au"], "cartesian_positions_angstrom": [[6.799, 3.037, -18.291], [2.566, 5.424, -18.147], [2.641, 0.551, -18.26], [8.168, 0.606, -18.396], [5.427, 5.406, -18.166], [1.198, 3.048, -18.198], [3.992, 2.997, -18.392], [5.372, 0.566, -18.231], [-0.19, 5.452, -17.218], [2.782, 3.583, -15.781], [6.811, 1.172, -15.812], [1.394, 1.191, -15.732], [5.645, 3.662, -15.66], [4.136, 6.027, -15.632], [1.388, 5.905, -14.815], [-0.002, 3.417, -14.775], [-1.432, 6.106, -14.73], [4.162, 1.357, -14.751], [0.004, 2.553, -12.285], [4.157, 2.23, -12.26], [2.08, 6.038, -12.291], [-2.105, 6.015, -12.258], [8.329, 0.068, -11.549], [2.163, 3.651, -11.451], [6.171, 3.614, -11.452], [-0.007, 7.07, -11.269], [-0.005, 0.037, -8.956], [2.099, 3.612, -8.895], [6.232, 3.607, -8.896], [-0.006, 7.19, -8.765], [-2.148, 6.014, -8.053], [2.134, 6.017, -8.051], [-0.005, 2.426, -8.059], [4.162, 2.403, -8.043], [2.085, 6.019, -5.5], [4.17, 2.408, -5.5], [-2.085, 6.019, -5.5], [0.0, 2.408, -5.5], [0.0, 0.0, -4.666], [-2.085, 3.612, -4.666], [4.17, 0.0, -4.666], [2.085, 3.612, -4.666], [0.0, 0.0, -2.112], [-2.085, 3.612, -2.112], [4.17, 0.0, -2.112], [2.085, 3.612, -2.112], [2.085, 6.019, -1.277], [4.17, 2.408, -1.277], [-2.085, 6.019, -1.277], [0.0, 2.408, -1.277], [2.085, 6.019, 1.277], [4.17, 2.408, 1.277], [-2.085, 6.019, 1.277], [0.0, 2.408, 1.277], [0.0, 0.0, 2.112], [-2.085, 3.612, 2.112], [4.17, 0.0, 2.112], [2.085, 3.612, 2.112], [0.0, 0.0, 4.666], [-2.085, 3.612, 4.666], [4.17, 0.0, 4.666], [2.085, 3.612, 4.666], [2.085, 6.019, 5.5], [4.17, 2.408, 5.5], [-2.085, 6.019, 5.5], [0.0, 2.408, 5.5], [-0.047, 2.419, 8.026], [2.108, 6.003, 8.031], [-2.047, 6.039, 8.037], [4.174, 2.369, 8.04], [0.023, 0.005, 8.797], [2.076, 3.58, 8.773], [6.218, 3.638, 8.846], [0.048, 7.196, 8.914], [0.025, 0.054, 11.332], [1.974, 3.522, 11.304], [6.119, 3.703, 11.386], [0.129, 7.162, 11.462], [4.08, 2.394, 12.177], [2.247, 5.884, 12.281], [-0.179, 2.44, 12.269], [-2.066, 6.108, 12.285], [4.084, 6.509, 14.556], [2.785, 4.064, 14.548], [-0.005, 4.082, 14.622], [6.864, 1.682, 14.728], [4.066, 1.615, 14.869], [-1.506, 6.396, 15.001], [5.467, 4.034, 15.482], [1.329, 6.468, 15.463], [1.305, 1.672, 15.428], [2.156, 5.003, 17.711], [6.307, 2.596, 17.779], [2.146, 0.197, 17.798], [7.686, 0.228, 17.997], [-0.656, 5.046, 17.941], [4.906, 5.031, 18.053], [0.737, 2.629, 18.004], [4.914, 0.215, 18.096], [3.512, 2.639, 18.08], [4.224, 1.507, 20.577], [0.035, 3.945, 20.448], [4.233, 6.338, 20.506], [-1.316, 6.381, 21.516], [6.944, 1.511, 21.45], [2.848, 3.885, 21.424], [5.641, 3.959, 21.108], [1.456, 6.271, 21.058], [1.382, 1.517, 21.077], [-1.473, 3.125, 23.955], [2.686, 5.533, 23.93], [2.692, 0.723, 23.967], [4.067, 3.125, 24.006], [-0.107, 5.534, 24.057], [-0.102, 0.712, 23.966], [-2.889, 5.532, 23.89], [5.457, 0.72, 23.95], [1.284, 3.131, 23.875], [5.536, 3.923, 26.354], [1.461, 6.3, 26.38], [1.408, 1.506, 26.346], [4.098, 1.624, 27.219], [-0.014, 3.802, 27.102], [4.347, 6.352, 27.24], [-1.217, 6.279, 27.241], [6.874, 1.399, 27.252], [2.753, 4.085, 27.425]]}}, {"contact_face": "(01-12)", "contact_strains_percent": [-2.9, -6.8], "area_angstrom2": 105.4, "formula": "Au77Cd56S56Sn17", "electron_barrier_eV": 0.69, "hole_barrier_eV": 1.47, "interface_energy_J_per_m2": 0.3, "rough_electron_barrier_at_the_opposite_face_eV": 0.15, "k_mesh": [4, 4, 1], "largest_force_eV_per_angstrom": 0.039, "relaxation_settled": true, "thickest_mixed_layer_angstrom": 0.0, "contact_atoms": 94, "contact_atoms_over_3.6_angstrom_from_the_semiconductors": 71, "structure_from_the_learned_potential": {"lattice_angstrom": [[-2.085, -10.835, 0.0], [8.341, -7.223, 0.0], [-2.942, 6.625, 44.576]], "species": ["Au", "Au", "Au", "Au", "Au", "Au", "Au", "Au", "Au", "Sn", "Au", "Au", "Au", "Au", "Au", "Sn", "Au", "Sn", "Sn", "Sn", "Au", "Au", "S", "S", "S", "S", "S", "S", "S", "Cd", "Cd", "Cd", "Cd", "Cd", "Cd", "Cd", "S", "S", "S", "S", "S", "S", "S", "Cd", "Cd", "Cd", "Cd", "Cd", "Cd", "Cd", "S", "S", "S", "S", "S", "S", "S", "Cd", "Cd", "Cd", "Cd", "Cd", "Cd", "Cd", "S", "S", "S", "S", "S", "S", "S", "Cd", "Cd", "Cd", "Cd", "Cd", "Cd", "Cd", "S", "S", "S", "S", "S", "S", "S", "Cd", "Cd", "Cd", "Cd", "Cd", "Cd", "Cd", "S", "S", "S", "S", "S", "S", "S", "Cd", "Cd", "Cd", "Cd", "Cd", "Cd", "Cd", "S", "S", "S", "S", "S", "S", "S", "Cd", "Cd", "Cd", "Cd", "Cd", "Cd", "Cd", "S", "S", "S", "S", "S", "S", "S", "Cd", "Cd", "Cd", "Cd", "Cd", "Cd", "Cd", "Au", "Au", "Au", "Au", "Au", "Au", "Au", "Au", "Au", "Au", "Au", "Au", "Au", "Au", "Au", "Au", "Au", "Au", "Au", "Au", "Sn", "Sn", "Sn", "Sn", "Au", "Au", "Au", "Au", "Au", "Au", "Au", "Au", "Au", "Au", "Au", "Au", "Au", "Au", "Au", "Au", "Sn", "Sn", "Sn", "Sn", "Au", "Au", "Au", "Au", "Au", "Au", "Au", "Au", "Au", "Au", "Au", "Au", "Au", "Au", "Au", "Au", "Au", "Au", "Au", "Au", "Sn", "Sn", "Sn", "Sn", "Au", "Au", "Au", "Au"], "cartesian_positions_angstrom": [[6.508, -5.551, -17.904], [1.384, -7.6, -17.513], [-0.323, -2.858, -16.65], [2.999, -12.086, -17.509], [4.423, -7.539, -17.47], [-1.109, -9.058, -17.511], [2.514, -2.578, -17.27], [5.896, -11.912, -17.223], [0.716, -10.795, -16.086], [3.243, -9.674, -16.101], [0.061, -0.272, -15.624], [4.41, -13.989, -15.877], [2.908, -6.101, -15.604], [-0.876, -6.656, -15.869], [5.734, -6.196, -15.302], [0.674, -4.723, -14.777], [1.241, -8.274, -14.798], [6.076, -15.83, -14.642], [4.122, -3.863, -14.698], [6.124, -8.889, -14.815], [4.859, -11.436, -14.712], [1.921, -2.181, -14.604], [1.997, -8.424, -12.434], [4.214, -12.001, -12.389], [-0.028, -12.087, -12.303], [0.048, -4.803, -12.209], [4.186, -4.715, -12.182], [6.239, -15.662, -12.09], [6.237, -8.468, -12.203], [4.09, -7.21, -11.583], [2.083, -10.828, -11.569], [0.049, -7.215, -11.379], [4.172, -14.335, -11.356], [0.012, -0.079, -11.383], [6.242, -10.878, -11.36], [2.089, -3.57, -11.256], [2.082, -10.82, -8.988], [4.152, -7.226, -8.993], [0.008, -7.226, -8.854], [4.168, -14.422, -8.839], [8.331, -7.227, -8.856], [6.246, -10.836, -8.841], [2.09, -3.604, -8.759], [6.216, -8.407, -8.047], [2.11, -8.439, -8.046], [4.186, -4.86, -8.041], [6.254, -15.647, -8.039], [4.127, -12.005, -8.031], [0.026, -11.994, -8.034], [-0.016, -4.822, -8.024], [4.17, -4.816, -5.5], [0.0, -12.039, -5.5], [6.256, -15.65, -5.5], [4.17, -12.039, -5.5], [2.085, -8.427, -5.5], [0.0, -4.816, -5.5], [6.256, -8.427, -5.5], [4.17, -14.446, -4.666], [2.085, -10.835, -4.666], [0.0, -7.223, -4.666], [6.256, -10.835, -4.666], [4.17, -7.223, -4.666], [2.085, -3.612, -4.666], [0.0, 0.0, -4.666], [4.17, -14.446, -2.112], [2.085, -10.835, -2.112], [0.0, -7.223, -2.112], [6.256, -10.835, -2.112], [4.17, -7.223, -2.112], [2.085, -3.612, -2.112], [0.0, 0.0, -2.112], [4.17, -4.816, -1.277], [0.0, -12.039, -1.277], [6.256, -15.65, -1.277], [4.17, -12.039, -1.277], [2.085, -8.427, -1.277], [0.0, -4.816, -1.277], [6.256, -8.427, -1.277], [4.17, -4.816, 1.277], [0.0, -12.039, 1.277], [6.256, -15.65, 1.277], [4.17, -12.039, 1.277], [2.085, -8.427, 1.277], [0.0, -4.816, 1.277], [6.256, -8.427, 1.277], [4.17, -14.446, 2.112], [2.085, -10.835, 2.112], [0.0, -7.223, 2.112], [6.256, -10.835, 2.112], [4.17, -7.223, 2.112], [2.085, -3.612, 2.112], [0.0, 0.0, 2.112], [4.17, -14.446, 4.666], [2.085, -10.835, 4.666], [0.0, -7.223, 4.666], [6.256, -10.835, 4.666], [4.17, -7.223, 4.666], [2.085, -3.612, 4.666], [0.0, 0.0, 4.666], [4.17, -4.816, 5.5], [0.0, -12.039, 5.5], [6.256, -15.65, 5.5], [4.17, -12.039, 5.5], [2.085, -8.427, 5.5], [0.0, -4.816, 5.5], [6.256, -8.427, 5.5], [6.264, -15.663, 8.05], [0.006, -4.827, 8.052], [6.259, -8.439, 8.055], [4.168, -12.045, 8.057], [4.174, -4.833, 8.056], [-0.007, -12.038, 8.056], [2.108, -8.442, 8.058], [0.016, -7.241, 8.84], [2.092, -3.614, 8.843], [6.26, -10.847, 8.858], [4.178, -14.458, 8.848], [8.334, -7.229, 8.879], [2.082, -10.848, 8.88], [4.186, -7.236, 8.89], [0.02, -7.254, 11.402], [6.264, -10.866, 11.422], [2.087, -3.6, 11.41], [4.179, -14.471, 11.405], [8.276, -7.203, 11.441], [2.039, -10.862, 11.442], [4.203, -7.224, 11.455], [4.14, -12.062, 12.25], [0.027, -4.851, 12.252], [2.112, -8.441, 12.292], [-0.093, -12.03, 12.339], [4.172, -4.793, 12.335], [6.273, -15.62, 12.358], [6.252, -8.49, 12.403], [4.036, -8.505, 14.685], [2.456, -3.988, 14.698], [5.608, -13.024, 14.683], [-1.175, -10.309, 14.696], [1.936, -6.676, 14.78], [0.373, -2.162, 14.789], [6.119, -10.284, 14.861], [-0.66, -7.581, 14.859], [3.512, -11.192, 14.932], [2.986, -13.902, 14.833], [5.06, -15.704, 14.976], [1.432, -9.398, 14.96], [0.907, -12.09, 15.001], [4.541, -5.763, 15.003], [-0.137, -4.891, 15.056], [6.639, -7.592, 15.094], [0.845, -7.686, 17.38], [7.633, -10.372, 17.384], [2.41, -12.229, 17.471], [6.042, -5.901, 17.481], [2.18, -3.0, 17.35], [-1.479, -9.279, 17.338], [3.72, -7.521, 17.355], [5.295, -11.968, 17.337], [-0.632, -5.696, 18.678], [0.924, -10.199, 18.732], [2.488, -14.734, 18.811], [6.159, -8.432, 18.772], [5.348, -14.466, 18.577], [0.676, -0.936, 18.587], [2.238, -5.488, 18.605], [3.799, -9.992, 18.636], [3.804, -12.505, 20.118], [5.385, -16.962, 20.07], [0.695, -3.462, 20.029], [2.257, -8.019, 20.083], [-0.607, -8.159, 20.153], [0.934, -12.637, 20.209], [4.616, -6.394, 20.179], [6.178, -10.921, 20.166], [0.7, -5.952, 21.467], [2.217, -10.487, 21.61], [3.822, -14.957, 21.627], [7.497, -8.642, 21.478], [6.181, -13.421, 21.545], [-0.646, -10.591, 21.596], [3.06, -4.312, 21.485], [4.617, -8.917, 21.533], [6.229, -15.873, 23.04], [1.504, -2.297, 22.861], [3.116, -6.885, 22.805], [4.672, -11.456, 22.885], [6.027, -6.693, 22.864], [-0.811, -3.954, 22.852], [0.739, -8.456, 22.975], [2.289, -12.992, 23.105], [4.485, -4.75, 24.245], [5.986, -9.147, 24.245], [-0.81, -6.437, 24.296], [0.593, -11.035, 24.312], [-0.156, -0.1, 24.703], [1.633, -4.818, 24.184], [3.121, -9.476, 24.272], [4.677, -13.931, 24.525], [-1.017, -8.744, 25.95], [3.077, -2.849, 25.827], [4.447, -7.168, 25.647], [6.0, -11.594, 25.612], [4.43, -16.22, 26.306], [0.123, -2.866, 25.508], [1.65, -7.231, 25.544], [3.143, -11.963, 25.902]]}, "structure_relaxed_in_r2scan": {"lattice_angstrom": [[-2.085, -10.835, 0.0], [8.341, -7.223, 0.0], [-3.081, 6.608, 44.594]], "species": ["Au", "Au", "Au", "Au", "Au", "Au", "Au", "Au", "Au", "Sn", "Au", "Au", "Au", "Au", "Au", "Sn", "Au", "Sn", "Sn", "Sn", "Au", "Au", "S", "S", "S", "S", "S", "S", "S", "Cd", "Cd", "Cd", "Cd", "Cd", "Cd", "Cd", "S", "S", "S", "S", "S", "S", "S", "Cd", "Cd", "Cd", "Cd", "Cd", "Cd", "Cd", "S", "S", "S", "S", "S", "S", "S", "Cd", "Cd", "Cd", "Cd", "Cd", "Cd", "Cd", "S", "S", "S", "S", "S", "S", "S", "Cd", "Cd", "Cd", "Cd", "Cd", "Cd", "Cd", "S", "S", "S", "S", "S", "S", "S", "Cd", "Cd", "Cd", "Cd", "Cd", "Cd", "Cd", "S", "S", "S", "S", "S", "S", "S", "Cd", "Cd", "Cd", "Cd", "Cd", "Cd", "Cd", "S", "S", "S", "S", "S", "S", "S", "Cd", "Cd", "Cd", "Cd", "Cd", "Cd", "Cd", "S", "S", "S", "S", "S", "S", "S", "Cd", "Cd", "Cd", "Cd", "Cd", "Cd", "Cd", "Au", "Au", "Au", "Au", "Au", "Au", "Au", "Au", "Au", "Au", "Au", "Au", "Au", "Au", "Au", "Au", "Au", "Au", "Au", "Au", "Sn", "Sn", "Sn", "Sn", "Au", "Au", "Au", "Au", "Au", "Au", "Au", "Au", "Au", "Au", "Au", "Au", "Au", "Au", "Au", "Au", "Sn", "Sn", "Sn", "Sn", "Au", "Au", "Au", "Au", "Au", "Au", "Au", "Au", "Au", "Au", "Au", "Au", "Au", "Au", "Au", "Au", "Au", "Au", "Au", "Au", "Sn", "Sn", "Sn", "Sn", "Au", "Au", "Au", "Au"], "cartesian_positions_angstrom": [[6.544, -5.528, -18.007], [1.428, -7.525, -17.603], [-0.33, -2.913, -16.584], [3.024, -12.084, -17.464], [4.514, -7.54, -17.564], [-1.024, -9.079, -17.659], [2.571, -2.604, -17.203], [5.89, -11.973, -17.104], [0.707, -10.79, -16.112], [3.243, -9.612, -16.186], [0.043, -0.241, -15.687], [4.377, -14.073, -15.914], [2.959, -6.078, -15.715], [-0.817, -6.704, -15.905], [5.777, -6.17, -15.391], [0.722, -4.774, -14.784], [1.272, -8.255, -14.856], [6.12, -15.827, -14.66], [4.087, -3.847, -14.713], [6.117, -8.886, -14.847], [4.639, -11.4, -14.693], [1.879, -2.144, -14.574], [1.981, -8.421, -12.467], [4.202, -12.0, -12.363], [-0.043, -12.096, -12.253], [0.036, -4.81, -12.199], [4.17, -4.732, -12.201], [6.219, -15.665, -12.112], [6.223, -8.467, -12.222], [4.072, -7.226, -11.581], [2.063, -10.817, -11.58], [0.036, -7.223, -11.391], [4.148, -14.349, -11.372], [-0.012, -0.077, -11.396], [6.239, -10.868, -11.363], [2.082, -3.588, -11.254], [2.078, -10.82, -8.985], [4.148, -7.231, -8.985], [0.005, -7.234, -8.859], [4.163, -14.426, -8.844], [8.326, -7.228, -8.854], [6.241, -10.841, -8.839], [2.086, -3.609, -8.754], [6.217, -8.412, -8.052], [2.106, -8.443, -8.049], [4.184, -4.863, -8.045], [6.25, -15.65, -8.042], [4.121, -12.011, -8.038], [0.02, -11.995, -8.042], [-0.02, -4.831, -8.029], [4.17, -4.816, -5.5], [0.0, -12.039, -5.5], [6.256, -15.65, -5.5], [4.17, -12.039, -5.5], [2.085, -8.427, -5.5], [0.0, -4.816, -5.5], [6.256, -8.427, -5.5], [4.17, -14.446, -4.666], [2.085, -10.835, -4.666], [0.0, -7.223, -4.666], [6.256, -10.835, -4.666], [4.17, -7.223, -4.666], [2.085, -3.612, -4.666], [0.0, 0.0, -4.666], [4.17, -14.446, -2.112], [2.085, -10.835, -2.112], [0.0, -7.223, -2.112], [6.256, -10.835, -2.112], [4.17, -7.223, -2.112], [2.085, -3.612, -2.112], [0.0, 0.0, -2.112], [4.17, -4.816, -1.277], [0.0, -12.039, -1.277], [6.256, -15.65, -1.277], [4.17, -12.039, -1.277], [2.085, -8.427, -1.277], [0.0, -4.816, -1.277], [6.256, -8.427, -1.277], [4.17, -4.816, 1.277], [0.0, -12.039, 1.277], [6.256, -15.65, 1.277], [4.17, -12.039, 1.277], [2.085, -8.427, 1.277], [0.0, -4.816, 1.277], [6.256, -8.427, 1.277], [4.17, -14.446, 2.112], [2.085, -10.835, 2.112], [0.0, -7.223, 2.112], [6.256, -10.835, 2.112], [4.17, -7.223, 2.112], [2.085, -3.612, 2.112], [0.0, 0.0, 2.112], [4.17, -14.446, 4.666], [2.085, -10.835, 4.666], [0.0, -7.223, 4.666], [6.256, -10.835, 4.666], [4.17, -7.223, 4.666], [2.085, -3.612, 4.666], [0.0, 0.0, 4.666], [4.17, -4.816, 5.5], [0.0, -12.039, 5.5], [6.256, -15.65, 5.5], [4.17, -12.039, 5.5], [2.085, -8.427, 5.5], [0.0, -4.816, 5.5], [6.256, -8.427, 5.5], [6.272, -15.661, 8.038], [0.005, -4.827, 8.046], [6.258, -8.438, 8.049], [4.173, -12.035, 8.048], [4.168, -4.836, 8.046], [-0.01, -12.039, 8.049], [2.111, -8.44, 8.054], [0.02, -7.239, 8.87], [2.09, -3.614, 8.873], [6.268, -10.842, 8.897], [4.177, -14.456, 8.839], [8.329, -7.226, 8.903], [2.078, -10.849, 8.901], [4.189, -7.235, 8.927], [0.032, -7.262, 11.42], [6.278, -10.87, 11.449], [2.078, -3.606, 11.426], [4.18, -14.478, 11.374], [8.266, -7.201, 11.453], [2.033, -10.874, 11.451], [4.21, -7.22, 11.486], [4.139, -12.073, 12.268], [0.032, -4.87, 12.346], [2.112, -8.458, 12.352], [-0.097, -12.04, 12.386], [4.184, -4.785, 12.382], [6.26, -15.611, 12.386], [6.263, -8.487, 12.473], [4.021, -8.511, 14.649], [2.423, -3.988, 14.688], [5.599, -13.036, 14.613], [-1.197, -10.31, 14.659], [1.917, -6.678, 14.779], [0.351, -2.151, 14.775], [6.101, -10.286, 14.877], [-0.678, -7.586, 14.859], [3.499, -11.209, 14.953], [2.962, -13.909, 14.693], [5.046, -15.703, 15.023], [1.43, -9.404, 15.008], [0.873, -12.092, 15.077], [4.509, -5.74, 15.099], [-0.149, -4.894, 15.152], [6.615, -7.605, 15.215], [0.892, -7.715, 17.404], [7.683, -10.361, 17.432], [2.478, -12.251, 17.473], [6.088, -5.902, 17.529], [2.244, -2.967, 17.348], [-1.408, -9.282, 17.301], [3.795, -7.497, 17.308], [5.399, -11.964, 17.26], [-0.639, -5.702, 18.67], [0.929, -10.201, 18.729], [2.457, -14.718, 18.809], [6.135, -8.414, 18.808], [5.37, -14.475, 18.459], [0.695, -0.945, 18.55], [2.265, -5.529, 18.529], [3.838, -10.012, 18.495], [3.867, -12.506, 20.039], [5.45, -16.957, 20.02], [0.771, -3.513, 19.966], [2.346, -8.056, 20.037], [-0.551, -8.125, 20.172], [0.976, -12.578, 20.25], [4.645, -6.344, 20.22], [6.187, -10.867, 20.175], [0.752, -5.936, 21.456], [2.267, -10.472, 21.593], [3.873, -14.927, 21.564], [7.526, -8.632, 21.427], [6.204, -13.388, 21.438], [-0.627, -10.592, 21.558], [3.103, -4.292, 21.466], [4.631, -8.897, 21.552], [6.177, -15.855, 22.972], [1.46, -2.294, 22.806], [3.089, -6.861, 22.813], [4.654, -11.428, 22.87], [6.05, -6.747, 22.859], [-0.835, -3.944, 22.834], [0.729, -8.497, 22.959], [2.284, -13.014, 23.081], [4.525, -4.766, 24.173], [5.932, -9.146, 24.312], [-0.836, -6.447, 24.163], [0.586, -11.088, 24.258], [-0.136, -0.082, 24.665], [1.645, -4.77, 24.146], [3.087, -9.42, 24.255], [4.641, -13.862, 24.511], [-1.108, -8.681, 25.904], [3.004, -2.979, 25.909], [4.32, -7.066, 25.708], [5.966, -11.662, 25.601], [4.389, -16.18, 26.275], [0.059, -2.89, 25.468], [1.538, -7.191, 25.537], [2.995, -12.015, 25.928]]}}, {"contact_face": "(01-12)", "contact_strains_percent": [-2.9, -6.8], "area_angstrom2": 105.4, "formula": "Au63Cd56S56Sn13", "electron_barrier_eV": 0.73, "hole_barrier_eV": 1.44, "interface_energy_J_per_m2": 0.31, "rough_electron_barrier_at_the_opposite_face_eV": 0.28, "k_mesh": [4, 4, 1], "largest_force_eV_per_angstrom": 0.08, "relaxation_settled": true, "thickest_mixed_layer_angstrom": 0.0, "contact_atoms": 76, "contact_atoms_over_3.6_angstrom_from_the_semiconductors": 53, "structure_from_the_learned_potential": {"lattice_angstrom": [[-2.085, 10.835, 0.0], [-8.341, -7.223, 0.0], [1.655, -0.642, 41.386]], "species": ["Au", "Au", "Au", "Au", "Au", "Au", "Au", "Au", "Au", "Sn", "Au", "Au", "Au", "Sn", "Sn", "Sn", "Au", "Au", "Au", "Sn", "S", "S", "S", "S", "S", "S", "S", "Cd", "Cd", "Cd", "Cd", "Cd", "Cd", "Cd", "S", "S", "S", "S", "S", "S", "S", "Cd", "Cd", "Cd", "Cd", "Cd", "Cd", "Cd", "S", "S", "S", "S", "S", "S", "S", "Cd", "Cd", "Cd", "Cd", "Cd", "Cd", "Cd", "S", "S", "S", "S", "S", "S", "S", "Cd", "Cd", "Cd", "Cd", "Cd", "Cd", "Cd", "S", "S", "S", "S", "S", "S", "S", "Cd", "Cd", "Cd", "Cd", "Cd", "Cd", "Cd", "S", "S", "S", "S", "S", "S", "S", "Cd", "Cd", "Cd", "Cd", "Cd", "Cd", "Cd", "S", "S", "S", "S", "S", "S", "S", "Cd", "Cd", "Cd", "Cd", "Cd", "Cd", "Cd", "S", "S", "S", "S", "S", "S", "S", "Cd", "Cd", "Cd", "Cd", "Cd", "Cd", "Cd", "Au", "Au", "Au", "Au", "Au", "Au", "Au", "Au", "Au", "Au", "Au", "Au", "Au", "Au", "Au", "Au", "Au", "Au", "Au", "Au", "Sn", "Sn", "Sn", "Sn", "Au", "Au", "Au", "Au", "Au", "Au", "Au", "Au", "Au", "Au", "Au", "Au", "Au", "Au", "Au", "Au", "Sn", "Sn", "Sn", "Sn", "Au", "Au", "Au", "Au", "Au", "Au", "Au", "Au", "Au", "Au", "Au", "Au"], "cartesian_positions_angstrom": [[-9.858, -1.688, -17.517], [-4.327, 9.238, -17.286], [-5.435, 1.854, -17.131], [-8.494, 5.591, -16.683], [-4.879, -2.712, -17.2], [-7.434, 0.21, -15.772], [-10.463, 3.59, -15.927], [-2.738, 0.925, -16.143], [-6.035, 4.285, -15.78], [-4.235, 6.395, -16.106], [-7.239, -2.707, -15.648], [-1.956, 8.022, -15.861], [-3.013, 3.816, -15.698], [-8.099, 2.688, -14.942], [-8.914, -4.776, -14.973], [-5.148, -0.931, -14.637], [-6.673, 6.979, -14.725], [-2.305, -1.458, -14.589], [-4.836, 1.962, -14.507], [-9.545, -1.517, -14.647], [-8.35, 2.456, -12.324], [-8.4, -4.823, -12.357], [-6.301, 6.098, -12.418], [-6.189, -1.169, -12.19], [-2.106, -1.231, -12.188], [-4.25, 2.353, -12.181], [-2.006, 6.001, -12.169], [-2.111, 10.839, -11.46], [-6.288, -3.616, -11.473], [-6.281, 3.711, -11.478], [-2.139, 3.553, -11.416], [-4.214, 7.184, -11.449], [-8.263, 0.075, -11.391], [-4.13, -0.004, -11.21], [-2.08, 10.837, -8.915], [-6.29, -3.624, -8.924], [-6.271, 3.653, -8.925], [-2.095, 3.604, -8.882], [-4.172, 7.196, -8.904], [-8.338, 0.026, -8.866], [-4.16, -0.002, -8.72], [-2.083, 6.015, -8.045], [-8.357, -4.828, -8.035], [-4.206, 2.454, -8.034], [-6.282, 6.044, -8.037], [-2.04, -1.241, -8.035], [-8.33, 2.442, -8.036], [-6.282, -1.234, -8.037], [-8.341, -4.816, -5.5], [-2.085, 6.019, -5.5], [-6.256, -1.204, -5.5], [-8.341, 2.408, -5.5], [-2.085, -1.204, -5.5], [-4.17, 2.408, -5.5], [-6.256, 6.019, -5.5], [-6.256, -3.612, -4.666], [-8.341, 0.0, -4.666], [-4.17, 0.0, -4.666], [-6.256, 3.612, -4.666], [0.0, 0.0, -4.666], [-2.085, 3.612, -4.666], [-4.17, 7.223, -4.666], [-6.256, -3.612, -2.112], [-8.341, 0.0, -2.112], [-4.17, 0.0, -2.112], [-6.256, 3.612, -2.112], [0.0, 0.0, -2.112], [-2.085, 3.612, -2.112], [-4.17, 7.223, -2.112], [-8.341, -4.816, -1.277], [-2.085, 6.019, -1.277], [-6.256, -1.204, -1.277], [-8.341, 2.408, -1.277], [-2.085, -1.204, -1.277], [-4.17, 2.408, -1.277], [-6.256, 6.019, -1.277], [-8.341, -4.816, 1.277], [-2.085, 6.019, 1.277], [-6.256, -1.204, 1.277], [-8.341, 2.408, 1.277], [-2.085, -1.204, 1.277], [-4.17, 2.408, 1.277], [-6.256, 6.019, 1.277], [-6.256, -3.612, 2.112], [-8.341, 0.0, 2.112], [-4.17, 0.0, 2.112], [-6.256, 3.612, 2.112], [0.0, 0.0, 2.112], [-2.085, 3.612, 2.112], [-4.17, 7.223, 2.112], [-6.256, -3.612, 4.666], [-8.341, 0.0, 4.666], [-4.17, 0.0, 4.666], [-6.256, 3.612, 4.666], [0.0, 0.0, 4.666], [-2.085, 3.612, 4.666], [-4.17, 7.223, 4.666], [-8.341, -4.816, 5.5], [-2.085, 6.019, 5.5], [-6.256, -1.204, 5.5], [-8.341, 2.408, 5.5], [-2.085, -1.204, 5.5], [-4.17, 2.408, 5.5], [-6.256, 6.019, 5.5], [-2.081, 6.02, 8.049], [-6.248, -1.214, 8.054], [-8.331, -4.827, 8.058], [-6.254, 6.017, 8.056], [-2.076, -1.221, 8.057], [-8.327, 2.425, 8.056], [-4.174, 2.401, 8.055], [-4.159, -0.009, 8.851], [-8.332, 0.011, 8.825], [-6.249, -3.618, 8.88], [-2.081, 3.606, 8.838], [-4.169, 7.208, 8.877], [-10.425, 3.601, 8.88], [-6.242, 3.62, 8.893], [-8.339, 0.032, 11.384], [-4.154, -0.026, 11.417], [-6.263, -3.605, 11.446], [-2.096, 3.612, 11.395], [-4.176, 7.149, 11.439], [-2.112, 10.786, 11.442], [-6.212, 3.631, 11.457], [-6.276, -1.171, 12.27], [-8.375, -4.85, 12.237], [-2.11, -1.296, 12.342], [-8.308, 2.436, 12.296], [-4.137, 2.374, 12.347], [-2.034, 6.01, 12.317], [-6.292, 6.033, 12.426], [-4.205, 0.448, 14.724], [-3.162, 7.691, 14.682], [-7.33, 4.071, 14.735], [-8.372, -3.139, 14.683], [-3.675, -2.271, 14.802], [-6.799, 1.341, 14.752], [-5.748, -4.072, 14.929], [-8.884, -0.458, 14.796], [-7.84, -5.878, 14.901], [-2.631, 4.949, 14.937], [-2.105, 2.25, 14.794], [-9.407, 2.261, 14.979], [-4.705, 3.134, 15.039], [-1.581, -0.46, 15.007], [-6.293, -1.34, 15.075], [-5.238, 5.867, 15.091], [-5.061, -2.622, 17.387], [-8.19, 0.832, 17.346], [-0.845, 0.851, 17.474], [-4.027, 4.518, 17.466], [-3.518, -0.235, 17.404], [-2.492, 6.923, 17.326], [-6.593, 3.164, 17.407], [-7.673, -4.001, 17.326], [-9.153, 3.114, 18.735], [-5.122, 6.854, 18.709], [-1.897, 3.147, 18.731], [-6.123, -0.36, 18.781], [-7.604, 5.501, 18.546], [-3.471, 9.155, 18.662], [-8.674, -1.696, 18.572], [-4.485, 1.962, 18.839], [-5.543, 4.324, 20.187], [-1.289, 7.863, 20.096], [-6.49, -3.012, 19.982], [-2.263, 0.624, 20.171], [-7.95, -5.488, 20.207], [-3.98, -1.686, 20.157], [-2.938, 5.467, 19.997], [-7.047, 1.876, 20.299], [-2.192, 10.142, 21.659], [-6.609, 6.588, 21.624], [-3.362, 2.944, 21.585], [-7.417, -0.773, 21.528], [-7.965, 4.082, 21.808], [-3.961, 7.696, 21.396], [-0.704, 4.042, 21.28], [-4.887, 0.552, 21.673], [-6.88, -4.608, 23.194], [-2.727, -0.876, 22.811], [-1.838, 6.355, 22.566], [-5.916, 2.751, 23.156], [-5.43, -1.857, 23.178], [-1.213, 1.836, 22.983], [-8.36, 1.478, 22.993], [-4.346, 5.105, 22.998]]}, "structure_relaxed_in_r2scan": {"lattice_angstrom": [[-2.085, 10.835, 0.0], [-8.341, -7.223, 0.0], [1.768, -0.67, 41.398]], "species": ["Au", "Au", "Au", "Au", "Au", "Au", "Au", "Au", "Au", "Sn", "Au", "Au", "Au", "Sn", "Sn", "Sn", "Au", "Au", "Au", "Sn", "S", "S", "S", "S", "S", "S", "S", "Cd", "Cd", "Cd", "Cd", "Cd", "Cd", "Cd", "S", "S", "S", "S", "S", "S", "S", "Cd", "Cd", "Cd", "Cd", "Cd", "Cd", "Cd", "S", "S", "S", "S", "S", "S", "S", "Cd", "Cd", "Cd", "Cd", "Cd", "Cd", "Cd", "S", "S", "S", "S", "S", "S", "S", "Cd", "Cd", "Cd", "Cd", "Cd", "Cd", "Cd", "S", "S", "S", "S", "S", "S", "S", "Cd", "Cd", "Cd", "Cd", "Cd", "Cd", "Cd", "S", "S", "S", "S", "S", "S", "S", "Cd", "Cd", "Cd", "Cd", "Cd", "Cd", "Cd", "S", "S", "S", "S", "S", "S", "S", "Cd", "Cd", "Cd", "Cd", "Cd", "Cd", "Cd", "S", "S", "S", "S", "S", "S", "S", "Cd", "Cd", "Cd", "Cd", "Cd", "Cd", "Cd", "Au", "Au", "Au", "Au", "Au", "Au", "Au", "Au", "Au", "Au", "Au", "Au", "Au", "Au", "Au", "Au", "Au", "Au", "Au", "Au", "Sn", "Sn", "Sn", "Sn", "Au", "Au", "Au", "Au", "Au", "Au", "Au", "Au", "Au", "Au", "Au", "Au", "Au", "Au", "Au", "Au", "Sn", "Sn", "Sn", "Sn", "Au", "Au", "Au", "Au", "Au", "Au", "Au", "Au", "Au", "Au", "Au", "Au"], "cartesian_positions_angstrom": [[-9.98, -1.708, -17.617], [-4.345, 9.248, -17.274], [-5.489, 1.844, -17.114], [-8.493, 5.575, -16.61], [-4.901, -2.697, -17.169], [-7.419, 0.205, -15.66], [-10.464, 3.615, -15.953], [-2.764, 0.947, -16.189], [-5.995, 4.282, -15.788], [-4.226, 6.429, -16.185], [-7.202, -2.702, -15.566], [-1.942, 8.046, -15.826], [-3.03, 3.784, -15.77], [-8.093, 2.713, -14.942], [-8.933, -4.765, -14.972], [-5.104, -0.953, -14.656], [-6.607, 6.942, -14.733], [-2.296, -1.344, -14.57], [-4.836, 1.982, -14.501], [-9.57, -1.558, -14.734], [-8.346, 2.445, -12.315], [-8.4, -4.851, -12.341], [-6.298, 6.092, -12.403], [-6.168, -1.185, -12.18], [-2.094, -1.246, -12.168], [-4.248, 2.347, -12.169], [-1.998, 5.981, -12.233], [-2.1, 10.825, -11.453], [-6.294, -3.624, -11.477], [-6.28, 3.705, -11.485], [-2.131, 3.55, -11.428], [-4.193, 7.161, -11.474], [-8.263, 0.05, -11.428], [-4.126, -0.012, -11.217], [-2.08, 10.828, -8.897], [-6.287, -3.627, -8.912], [-6.27, 3.644, -8.916], [-2.095, 3.602, -8.881], [-4.171, 7.189, -8.909], [-8.339, 0.017, -8.882], [-4.158, -0.007, -8.716], [-2.08, 6.013, -8.054], [-8.356, -4.832, -8.044], [-4.201, 2.448, -8.044], [-6.278, 6.038, -8.048], [-2.043, -1.25, -8.044], [-8.328, 2.427, -8.047], [-6.283, -1.234, -8.047], [-8.341, -4.816, -5.5], [-2.085, 6.019, -5.5], [-6.256, -1.204, -5.5], [-8.341, 2.408, -5.5], [-2.085, -1.204, -5.5], [-4.17, 2.408, -5.5], [-6.256, 6.019, -5.5], [-6.256, -3.612, -4.666], [-8.341, 0.0, -4.666], [-4.17, 0.0, -4.666], [-6.256, 3.612, -4.666], [0.0, 0.0, -4.666], [-2.085, 3.612, -4.666], [-4.17, 7.223, -4.666], [-6.256, -3.612, -2.112], [-8.341, 0.0, -2.112], [-4.17, 0.0, -2.112], [-6.256, 3.612, -2.112], [0.0, 0.0, -2.112], [-2.085, 3.612, -2.112], [-4.17, 7.223, -2.112], [-8.341, -4.816, -1.277], [-2.085, 6.019, -1.277], [-6.256, -1.204, -1.277], [-8.341, 2.408, -1.277], [-2.085, -1.204, -1.277], [-4.17, 2.408, -1.277], [-6.256, 6.019, -1.277], [-8.341, -4.816, 1.277], [-2.085, 6.019, 1.277], [-6.256, -1.204, 1.277], [-8.341, 2.408, 1.277], [-2.085, -1.204, 1.277], [-4.17, 2.408, 1.277], [-6.256, 6.019, 1.277], [-6.256, -3.612, 2.112], [-8.341, 0.0, 2.112], [-4.17, 0.0, 2.112], [-6.256, 3.612, 2.112], [0.0, 0.0, 2.112], [-2.085, 3.612, 2.112], [-4.17, 7.223, 2.112], [-6.256, -3.612, 4.666], [-8.341, 0.0, 4.666], [-4.17, 0.0, 4.666], [-6.256, 3.612, 4.666], [0.0, 0.0, 4.666], [-2.085, 3.612, 4.666], [-4.17, 7.223, 4.666], [-8.341, -4.816, 5.5], [-2.085, 6.019, 5.5], [-6.256, -1.204, 5.5], [-8.341, 2.408, 5.5], [-2.085, -1.204, 5.5], [-4.17, 2.408, 5.5], [-6.256, 6.019, 5.5], [-2.083, 6.026, 8.036], [-6.249, -1.208, 8.046], [-8.332, -4.824, 8.047], [-6.256, 6.018, 8.044], [-2.08, -1.217, 8.046], [-8.329, 2.43, 8.043], [-4.177, 2.401, 8.042], [-4.159, -0.005, 8.878], [-8.336, 0.016, 8.842], [-6.25, -3.615, 8.897], [-2.085, 3.611, 8.844], [-4.173, 7.212, 8.897], [-10.428, 3.603, 8.897], [-6.243, 3.622, 8.911], [-8.349, 0.05, 11.384], [-4.149, -0.025, 11.43], [-6.269, -3.606, 11.443], [-2.108, 3.623, 11.378], [-4.187, 7.151, 11.438], [-2.112, 10.796, 11.441], [-6.212, 3.63, 11.454], [-6.29, -1.172, 12.277], [-8.392, -4.84, 12.273], [-2.095, -1.294, 12.386], [-8.315, 2.448, 12.355], [-4.139, 2.386, 12.39], [-2.041, 6.01, 12.336], [-6.293, 6.024, 12.466], [-4.217, 0.442, 14.705], [-3.163, 7.687, 14.669], [-7.347, 4.071, 14.73], [-8.38, -3.147, 14.65], [-3.676, -2.274, 14.777], [-6.814, 1.346, 14.745], [-5.747, -4.073, 14.925], [-8.885, -0.465, 14.783], [-7.867, -5.864, 14.904], [-2.638, 4.961, 14.955], [-2.127, 2.25, 14.736], [-9.415, 2.267, 15.013], [-4.708, 3.123, 15.097], [-1.595, -0.472, 15.06], [-6.304, -1.335, 15.07], [-5.26, 5.863, 15.139], [-5.083, -2.582, 17.361], [-8.203, 0.808, 17.36], [-0.845, 0.844, 17.503], [-4.063, 4.557, 17.464], [-3.55, -0.192, 17.41], [-2.504, 6.958, 17.335], [-6.591, 3.118, 17.402], [-7.721, -3.989, 17.308], [-9.112, 3.13, 18.738], [-5.145, 6.889, 18.692], [-1.914, 3.165, 18.67], [-6.126, -0.345, 18.808], [-7.591, 5.489, 18.381], [-3.489, 9.178, 18.62], [-8.683, -1.685, 18.558], [-4.471, 1.976, 18.844], [-5.582, 4.331, 20.163], [-1.314, 7.903, 20.113], [-6.462, -3.082, 19.931], [-2.237, 0.594, 20.213], [-7.934, -5.504, 20.208], [-3.981, -1.684, 20.169], [-2.973, 5.482, 19.959], [-7.041, 1.862, 20.358], [-2.167, 10.172, 21.677], [-6.638, 6.593, 21.642], [-3.385, 2.95, 21.558], [-7.363, -0.834, 21.503], [-7.943, 4.069, 21.878], [-4.004, 7.655, 21.39], [-0.732, 4.051, 21.178], [-4.859, 0.514, 21.728], [-6.779, -4.639, 23.351], [-2.68, -0.914, 22.836], [-1.835, 6.354, 22.524], [-5.866, 2.722, 23.19], [-5.399, -1.891, 23.248], [-1.16, 1.875, 22.946], [-8.312, 1.419, 22.989], [-4.343, 5.09, 23.006]]}}], "notes_on_the_results": {"notes": ["a negative interface energy may mean that the two crystals gain by reacting, or may come from where a free chemical potential was put in its range. The barrier is that of the arrangements found, and another search could give a different one", "the calculated gap is 0.2 to 0.4 eV narrower than the measured one"]}, "run_times": ["structure search with the learned potential PET-MAD, 3 runs (127 to 206 atoms): 754 to 1,220 s each on 16 vCPUs (AMD EPYC).", "r²SCAN relaxation in our DFT code (127 atoms): 197 s on 16 vCPUs (AMD EPYC).", "r²SCAN single point in our DFT code (127 atoms): 1,168 s on 16 vCPUs (AMD EPYC).", "r²SCAN relaxation in our DFT code, 2 runs (188 to 206 atoms): 191 to 480 s each on 60 vCPUs (AMD EPYC).", "r²SCAN single point in our DFT code, 2 runs (188 to 206 atoms): 297 to 375 s each on 60 vCPUs (AMD EPYC)."]}